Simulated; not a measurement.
{"formula": "Na6SbF12", "space_group": "R-3", "property": "relaxed structure and formation energy", "method": {"name": "r²SCAN", "program": "dft", "known_error": "On oxides and halides in our tests, it missed measured formation enthalpies by 0.07 eV per atom and volumes by 1% on average. Its competing phases and elements may have used any of our builds. Put on one zero, their energies agreed within 0.13 meV per atom in nine of ten, but about one magnetic run in fifty ended in another state."}, "notes": ["A learned potential took the relaxation's first steps, and DFT finished it. No distortion of lower symmetry was looked for, except any that an order of spins or orbitals brings, so the crystal may be unstable against one.", "The values with spin–orbit coupling rest on a further run, with no atom moved and the spins started along c. All the others leave it out.", "The hull is built from a list of measured and predicted phases of these elements, in the same method. Most of those were relaxed by a learned potential and then loosely by DFT, which in a few left the potential's cell as it was.", "The states at the Fermi level are averaged over about 0.1 eV.", "A label such as F1 counts that element's sites, in the structure's order.", "The formation energy is relative to bcc Na, rhombohedral Sb and F₂ molecules.", "Our list of phases has no other structure of this formula, so none was compared.", "r²SCAN can give a metal moments that are too large, or that the real one lacks, and can choose the wrong order."], "caution": "Some of these results are doubtful; see the notes after them.", "values": {"formation_energy_eV_per_atom": -2.636, "energy_above_hull_meV_per_atom": 70, "cohesive_energy_eV_per_atom": 3.66, "band_gap_eV": 0.0, "states_at_fermi_level_per_eV_per_atom": 0.74, "unenhanced_sommerfeld_coefficient_mJ_per_K2_per_mol_of_atoms": 1.74, "density_g_per_cm3": 2.97, "volume_Å3_per_atom": 14.35, "magnetic_order": "ferromagnetic", "kind_of_order_is_decided_in_this_method": false, "net_moment_μB_per_formula_unit": 1.0, "formation_energy_with_spin_orbit_eV_per_atom": -2.633, "band_gap_with_spin_orbit_eV": 0.0, "states_at_fermi_level_with_spin_orbit_per_eV_per_atom": 0.74, "dimensions_of_bonding": 3, "is_polar": false, "nearest_neighbours_Å": {"Sb–F": 1.9, "Na–F": 2.2}, "neighbours": {"Na": "6 F at 2.20 to 2.61 Å", "Sb": "6 F at 1.90 Å [SbF₆ octahedron]", "F1": "4 Na at 2.20 to 2.25 Å", "F2": "1 Sb at 1.90 Å and 2 Na at 2.49 and 2.61 Å"}, "shortest_distances_of_other_pairs_Å": {"Na–Na": 3.34, "Na–Sb": 3.89}, "lowest_mixture_of_other_formulas": [{"formula": "NaF", "space_group": "Fm-3m", "share_of_atoms": 0.526, "formation_energy_eV_per_atom": -2.951, "structure_is_from": "the Materials Project"}, {"formula": "NaSbF6", "space_group": "R-3", "share_of_atoms": 0.421, "formation_energy_eV_per_atom": -2.73, "structure_is_by_analogy": true}, {"formula": "F2", "space_group": "C2/c", "share_of_atoms": 0.053, "formation_energy_eV_per_atom": -0.048, "structure_is_from": "the Materials Project"}], "energy_above_that_mixture_meV_per_atom": 70}, "structure": {"cell": {"a": 10.016, "c": 9.413}, "sites": [["Na", "18f", 0.0195, 0.2336, 0.6317], ["Sb", "3a", 0, 0, 0], ["F", "18f", 0.0162, 0.2228, 0.393], ["F", "18f", 0.0196, 0.1647, 0.8855]], "relaxed_in": "r²SCAN", "before_relaxation": {"source": "a calculated one from the Alexandria database", "space_group": "R-3", "cell": {"a": 10.204, "c": 9.66}, "sites": [["Na", "18f", 0.019, 0.2323, 0.6314], ["Sb", "3a", 0, 0, 0], ["F", "18f", 0.0164, 0.2244, 0.3945], ["F", "18f", 0.0228, 0.1649, 0.8866]]}}, "notes_on_the_results": {"notes": ["A rougher run with slight opposed spins ended close enough in energy to parallel spins that those may not be the lowest, so the kind of order isn't decided.", "Through its 6 F, Na shares edges with 5 Na, and corners with 4 Na (Na–F–Na 123 to 127°) and 2 Sb. Through its 6 F, Sb shares corners with 12 Na.", "Its Fermi level lies less than 0.1 eV below a gap of about 4.3 eV, with 1 hole between them for every 19 atoms. The crystal's carriers and moments are those of holes in its anions' p bands. A functional without exact exchange spreads such holes too far, and so can a hybrid on the same symmetric structure. A real crystal would probably trap them, on single anions or in bonds between two, and not be a magnetic metal."]}, "run_times": {"relaxation_and_ground_state": ["The learned potential PET-MAD, first guess at the structure, which DFT may not use (19 atoms): 20 s on 4 vCPUs (AMD EPYC).", "r²SCAN single point, 2 runs (19 atoms): 15 s (54 k-points, spin-polarised) and 15 s (5×5×5 k-mesh, light settings) on 4 vCPUs (Intel Xeon).", "r²SCAN single point, 10 runs: from 8 s (19 atoms, 5×5×5 k-mesh, spin-polarised, light settings) to 80 s (19 atoms, 325 k-points, spin-polarised) on 16 vCPUs (Intel Xeon), summing to 4.5 min.", "r²SCAN relaxation (19 atoms, 160 k-points, spin-polarised, 7 steps): 31 s on 16 vCPUs (Intel Xeon).", "r²SCAN single point with band energies, 2 runs (19 atoms, 325 k-points, spin-polarised): 20 s (bands at 6 k-points) and 46 s (bands at 172 k-points) on 16 vCPUs (Intel Xeon).", "r²SCAN single point with density of states (19 atoms, 81 k-points, 648-point k-mesh for the density of states, spin-polarised): 19 s on 16 vCPUs (Intel Xeon).", "r²SCAN+SOC single point with density of states (19 atoms, 81 k-points, 648-point k-mesh for the density of states): 61 s on 16 vCPUs (Intel Xeon).", "Together these used 2.0 vCPU-hours."]}}